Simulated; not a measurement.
{"formula": "Ti2CuGa", "space_group": "P4/mmm", "property": "magnetic ground state among collinear orders", "method": {"name": "r²SCAN", "program": "dft", "known_error": "On metals with no moment on V to Ni or in an f shell in our tests, it told rightly whether a magnet has a net moment or is an antiferromagnet in 4 of 7, gave moments to 7 of 18 that have no magnetic order, and made weak magnets' moments several times too large. Its competing phases and elements may have used any of our builds. Put on one zero, their energies agreed within 0.13 meV per atom in nine of ten, but about one magnetic run in fifty ended in another state."}, "notes": ["The moments are spins alone, and a site's is that within a sphere whose radius is about 0.4 of its atom's shortest bond.", "The polarisation is averaged over about 0.1 eV.", "r²SCAN can give a metal moments that are too large, or that the real one lacks, and can choose the wrong order."], "caution": "Some of these results are doubtful; see the notes after them.", "structure": {"cell": {"a": 3.942, "c": 3.844}, "sites": [["Ti", "2e", 0, 0.5, 0.5], ["Cu", "1a", 0, 0, 0], ["Ga", "1c", 0.5, 0.5, 0]], "relaxed_in": "r²SCAN", "starting_structure": "a calculated one from the Alexandria database"}, "values": {"magnetic_order": "ferromagnetic", "kind_of_order_is_decided_in_this_method": false, "net_moment_μB_per_formula_unit": 1.79, "magnetisation_T": 0.35, "site_moments_μB": {"Ti": 0.71, "Cu": 0.05}, "spin_polarisation_at_fermi_level_percent": 13, "list_of_orders": [{"order": "parallel spins", "energy_meV_per_magnetic_atom": 0}, {"order": "spins opposed in none of the Ti–Ti pairs at 2.79 Å, all at 3.85 Å and none at 3.94 Å", "energy_meV_per_magnetic_atom": 0.6}, {"order": "spins opposed in 1/4 of the Ti–Ti pairs at 2.79 Å, none at 3.85 Å and half at 3.94 Å", "energy_meV_per_magnetic_atom": 14.6}, {"order": "spins opposed in half of the Ti–Ti pairs at 2.79 Å, none at 3.85 Å and half at 3.94 Å", "energy_meV_per_magnetic_atom": 21}]}, "ground_state": {"method": "r²SCAN", "program": "dft", "energy_above_hull_meV_per_atom": 28}, "notes_on_the_results": {"notes": ["By their coarse meshes of k-points, the list's energies can be several meV off.", "The magnetic order is undecided, since the lowest states are too close to rank with confidence. One of them has opposed spins and no net moment, and the values are for another.", "This is the lowest state found from 11 collinear starts. The list's distances and energies, per Ti, are from rougher runs with fewer k-points, on the structure relaxed from parallel spins. With the two compared states relaxed and with the full k-points, the best other state lies 1.9 meV per Ti higher. The list leaves out further states, from +22 up."]}}